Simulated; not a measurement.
{"reaction": "[Ga(CH₃N₅)(OH)(H₂O)₄]²⁺ + CH₂N₅⁻ ⇌ [Ga(CH₃N₅)₂(OH)₂(H₂O)₂]⁺ + H₂O", "what": "Binding of CH₂N₅⁻, to give Ga(III) with 2 × 5-aminotetrazolate, at a net charge of +1", "ligand": {"name": "5-aminotetrazolate", "as_a_neutral_molecule": "CH₃N₅", "SMILES_without_its_movable_protons,_and_with_its_donors_numbered": "Nc1[n-:1][n:2][n:3][n:4]1"}, "about": "An equilibrium in water at 25 °C and infinite dilution, of the sort that decides what wet etches, cleans and polishes dissolve and keep in solution. A complex here has one central atom, and is given in its lowest form found, with whatever number of bound waters that has. Ions and ligands are crossed to fill series, so many of these species would really precipitate, polymerise or react further, or form too slowly to be seen, and none of that is considered.", "series": ["Binding of CH₂N₅⁻, to give M(III) with 2 × 5-aminotetrazolate, at a net charge of +1", "Binding of L, with a charge of −1, to give Ga(III) with 2 × L, at a net charge of +1", "Binding of CH₂N₅⁻, to give Ga(III) with n × 5-aminotetrazolate, at a net charge of +3 − n"], "method": {"solvent": "There are two models of the water, both inside a continuum. The fuller one gives each solute 12 explicit outer waters, beyond any that are bound to its centre. The other has no outer waters. The continuum has no hydrogen bonds, and hydrates small or highly charged ions too weakly, so without outer waters a reaction that neutralises charge is often too favourable by many powers of ten.", "structures": "The learned potential OrbMol-v2, with a cheap continuum and corrections from DFT, searched the number of bound waters, the donors, the protons' places, the shape and the conformation. The lowest forms were then relaxed in B3LYP-D4 by PySCF, in C-PCM water with SMD's radii, with def2-SVP on H to F, def2-TZVP on heavier atoms (less the main groups' f functions), and diffuse functions on N, chalcogens and halogens. They were ranked by their free energy in ωB97M-V, the main method, less 8 kJ/mol for each bound water, which is our estimate of its gain from outer waters. The lowest was given outer waters, as were any close second and any likely form with one or two more bound waters, which may last only among outer ones. The lowest of those was then taken, by that method and the potential's vibrations, or by DFT's own where those were in doubt. It's used in every method. The model with no outer waters uses the form from which that cluster was begun, which needn't be its own lowest. Except under its clusters, a species is described below as it is with no outer waters.", "outer_waters": "The learned potential searched about 250 arrangements of the outer waters on that form, and B3LYP-D4 relaxed the whole of the likeliest cluster in which the solute keeps its protons and ligands. Its vibrations are from one-sided differences of DFT's forces, less the potential's estimate of their anharmonic error. A solute X has the chemical potential of X(H₂O)₁₂, less that of (H₂O)₁₂ at a twelfth of the liquid's concentration. One minimum so stands for the liquid's many arrangements. Bound waters may come off as it relaxes, which leaves more than 12 outer ones, and those further ones are subtracted at water's own chemical potential. The solute's conformation isn't searched again among the waters, so it may keep an inner hydrogen bond that they would really open. A free ligand, or an ion with only water's ligands, usually has the mean of two or three independent searches. Any CCSD(T) value with outer waters is ωB97M-V's, plus what CCSD(T) changes in the reaction without them, in which each proton is for this counted as H₃O⁺ less H₂O. There is none if a species has another form among the waters.", "free_energies": "All methods share the terms for nuclear motion: a rigid rotor with B3LYP-D4's unscaled harmonic vibrations, from differences of its forces, with Grimme's free-rotor entropy for modes under about 100 cm⁻¹. Small imaginary wavenumbers, which waters' nearly free turns often give, count as real. The terms include the spin's multiplicity and the symmetry number, which for a complex and its clusters is that of its donors on the nearest ideal polyhedron, halved if it's chiral and its ligand isn't. A linear complex has the whole molecule's, if that is larger. Other forms, conformers and orbital degeneracy aren't counted. Solutes are at 1 mol/L, and water is the pure liquid.", "energies": "Final energies are single points by PySCF, in the def2-TZVPD basis with density fitting, in SMD's continuum of water at 25 °C, with SMD18's radii for Br and I and at least 2 Å for each metal. Elements past Kr have def2's scalar-relativistic core potentials, and there is no other relativity, no spin–orbit coupling and no counterpoise correction. The second continuum is C-PCM, with 1.2 times the van der Waals radii (1.32 Å for H, and at least 2.4 Å for metals) and no surface tensions. The values in a vacuum are on the same structures. There most ions with two or more negative charges don't bind their last electrons, which only the basis holds in.", "water": "With outer waters, a water molecule's chemical potential is the step from (H₂O)₁₂ to (H₂O)₁₃, by the means of about 16 searches of each. Without them, it's that of one molecule in the continuum, at 55.34 mol/L.", "properties": "Charges, spins and Wiberg's bond orders are of ωB97M-V's orbitals in SMD, in intrinsic atomic orbitals that are built on the free atoms' Hartree–Fock orbitals. The frontier levels are that calculation's too, where the lowest empty one is often a diffuse state, and the dipole is about the centre of mass.", "tests": "Of 464 species that were searched again with twice the starts, 13 came out over 14 kJ/mol lower with outer waters, which is 2.5 powers of ten in a constant, and 13 as much higher. The largest fall was 25 kJ/mol. Of 925 searches of outer waters on ions that had several, 1 ended over 25 kJ/mol above their middle one, or the lower of two. Such a stray is left out, but wouldn't be noticed in a complex with a ligand, which nearly always has only one. In 189 reactions with no outer waters, ωB97M-V/def2-QZVPPD was 2.9 kJ/mol from the main method on average (4.2% of their free energies' mean size). In 189 reactions with no outer waters, ωB97M-V by Psi4 was 0.9 kJ/mol from the main method on average (1.3% of their free energies' mean size).", "runs": "The runs below include those on rival forms, whose warnings needn't apply to the forms that are used."}, "doubts": ["Some of these results are doubtful; see the notes after them."], "results": [{"model": "with 12 outer waters", "equation": "[Ga(CH₃N₅)(OH)(H₂O)₄]²⁺ + CH₂N₅⁻ ⇌ [Ga(CH₃N₅)₂(OH)₂(H₂O)₂]⁺ + H₂O", "known_error": "Against 553 binding constants that were measured, or follow from measured constants, ωB97M-V's values with 12 outer waters were 2.5 powers of ten off on average (50% of their mean size), with a mean error of +1.8. The other methods' average misses were: PBE0-D3(BJ) 3.3, r²SCAN-D4 2.9, CCSD(T) 2.5 (on 131). Between like-charged cases that differ only in the ion or the ligand, the 2741 changes were off by 67% of their measured mean size, and 92% of the 1754 of a power of ten or more had the right sign. Within one oxidation state, the 2708 changes were off by 67% of their measured mean size, and 92% of the 1736 of a power of ten or more had the right sign. The check of ωB97M-V, whose marks were 2 powers of ten, 50% and 85%, was missed. For the 270 with a ligand that we class, like this one, as binding by one donor, the mean error was +0.3, with a standard deviation of 1.9. For the 137 with this case's charges, the mean error was +1.3, with a standard deviation of 2.0. For the 7 with this ion, the mean error was +3.3, with a standard deviation of 3.2. Too few have this ligand to give an error for those.", "scatter": "Independent searches of one solute's outer waters scatter by about 6 kJ/mol, which here is a standard deviation of about 1.5 in the value.", "log₁₀ K of binding": {"ωB97M-V": 2.9, "PBE0-D3(BJ)": 1.7, "r²SCAN-D4": 2.2}, "agreement": "The 3 methods agree in sign, and span 1.2, or 41% of ωB97M-V's value. They share the structures and the model of the water, whose errors aren't in that spread."}, {"model": "with no outer waters", "equation": "[Ga(CH₃N₅)(OH)(H₂O)₄]²⁺ + CH₂N₅⁻ ⇌ [Ga(CH₃N₅)₂(OH)₂(H₂O)₂]⁺ + H₂O", "known_error": "Against 553 binding constants that were measured, or follow from measured constants, ωB97M-V's values with no outer waters were 9.3 powers of ten off on average (185% of their mean size), with a mean error of +9.3. The other methods' average misses were: PBE0-D3(BJ) 10.0, r²SCAN-D4 10.1, LC-ωPBE-D3(BJ) 10.4, CCSD(T) 9.1 (on 188). Between like-charged cases that differ only in the ion or the ligand, the 2741 changes were off by 121% of their measured mean size, and 93% of the 1754 of a power of ten or more had the right sign. Within one oxidation state, the 2708 changes were off by 120% of their measured mean size, and 93% of the 1736 of a power of ten or more had the right sign. The check of ωB97M-V, whose marks were 2 powers of ten, 50% and 85%, was missed. For the 270 with a ligand that we class, like this one, as binding by one donor, the mean error was +6.9, with a standard deviation of 5.1. For the 137 with this case's charges, the mean error was +7.7, with a standard deviation of 4.2. For the 7 with this ion, the mean error was +16.2, with a standard deviation of 8.6. Too few have this ligand to give an error for those.", "log₁₀ K of binding": {"ωB97M-V": 8.9, "PBE0-D3(BJ)": 10.2, "r²SCAN-D4": 10.1, "LC-ωPBE-D3(BJ)": 10.7}, "agreement": "The 4 methods agree in sign, and span 1.8, or 20% of ωB97M-V's value. They share the structures and the model of the water, whose errors aren't in that spread.", "in_another_continuum": {"ωB97M-V in C-PCM": 14.2}}], "free_energy's_parts_kJ_per_mol": {"ωB97M-V energy in a vacuum": -915.5, "ωB97M-V SMD solvation": 840.4, "B3LYP-D4 nuclear motion, with spin and symmetry": 24.0, "total with no outer waters": -51.1, "ωB97M-V change to the model with outer waters": 34.4, "total with 12 outer waters": -16.7}, "species": [{"species": "[Ga(CH₃N₅)(OH)(H₂O)₄]²⁺", "spin": "singlet", "coordination_number": 6, "shape": "octahedral", "opposite_each_other": ["H₂O and H₂O", "H₂O and OH", "H₂O and ring N (like atom 1) of CH₃N₅"], "bonds_to_the_centre": [{"donor": "ring N (like atom 1) of CH₃N₅", "B3LYP-D4_lengths_Å": [2.036], "ωB97M-V_bond_orders": [0.45]}, {"donor": "OH", "B3LYP-D4_lengths_Å": [1.86], "ωB97M-V_bond_orders": [0.65]}, {"donor": "H₂O", "B3LYP-D4_lengths_Å": [2.048, 2.057, 2.062, 2.063], "ωB97M-V_bond_orders": [0.36, 0.35, 0.35, 0.36]}], "ωB97M-V_charges_e": {"Ga": 1.33, "CH₃N₅": 0.31, "H₂O, on average": 0.22, "OH": -0.52}, "the_ligands'_movable_protons_are_on": {"ring N (like atom 1)": 1}, "most_positive_proton": {"on": "O", "ωB97M-V_charge_e": 0.449, "B3LYP-D4_bond_length_Å": 0.973}, "ωB97M-V_levels_eV": {"highest filled": -9.851, "lowest empty": 0.285}, "ωB97M-V_dipole_D": 10.34, "ωB97M-V_SMD_solvation_energy_kJ_per_mol": -895.6, "B3LYP-D4_zero_point_energy_kJ_per_mol": 471.9, "symmetry_number": 1, "searched": {"relaxations by the learned potential": 660, "constitutions ranked by DFT": 82, "forms that DFT began to relax": 11}, "its_clusters_with_outer_waters": [{"hydrogen_bonds_given_to_the_outer_waters": 8, "hydrogen_bonds_taken_from_them": 2, "ωB97M-V_charge_on_them_e": 0.59, "B3LYP-D4_bonds_to_the_centre_Å": {"ring N (like atom 1) of CH₃N₅": [2.077], "OH": [1.905], "H₂O": [1.997, 2.017, 2.03, 2.105]}, "ωB97M-V_chemical_potential_less_that_with_no_outer_waters_kJ_per_mol": -42.3}]}, {"species": "CH₂N₅⁻", "spin": "singlet", "most_positive_proton": {"on": "N", "ωB97M-V_charge_e": 0.323, "B3LYP-D4_bond_length_Å": 1.018}, "ωB97M-V_most_negative_donor's_charge_e": -0.46, "ωB97M-V_levels_eV": {"highest filled": -8.246, "lowest empty": 1.527}, "ωB97M-V_dipole_D": 6.86, "ωB97M-V_SMD_solvation_energy_kJ_per_mol": -283.6, "B3LYP-D4_zero_point_energy_kJ_per_mol": 131.9, "symmetry_number": 1, "searched": {"relaxations by the learned potential": 176, "constitutions ranked by DFT": 1, "forms that DFT began to relax": 3}, "its_clusters_with_outer_waters": [{"hydrogen_bonds_given_to_the_outer_waters": 1, "hydrogen_bonds_taken_from_them": 5, "ωB97M-V_charge_on_them_e": -0.41, "ωB97M-V_chemical_potential_less_that_with_no_outer_waters_kJ_per_mol": 4.0}, {"hydrogen_bonds_given_to_the_outer_waters": 1, "hydrogen_bonds_taken_from_them": 6, "ωB97M-V_charge_on_them_e": -0.39, "ωB97M-V_chemical_potential_less_that_with_no_outer_waters_kJ_per_mol": 0.6}, {"hydrogen_bonds_given_to_the_outer_waters": 2, "hydrogen_bonds_taken_from_them": 6, "ωB97M-V_charge_on_them_e": -0.38, "ωB97M-V_chemical_potential_less_that_with_no_outer_waters_kJ_per_mol": 3.7}]}, {"species": "[Ga(CH₃N₅)₂(OH)₂(H₂O)₂]⁺", "spin": "singlet", "coordination_number": 6, "shape": "octahedral", "opposite_each_other": ["H₂O and ring N (like atom 1) of CH₃N₅", "H₂O and ring N (like atom 1) of CH₃N₅", "OH and OH"], "bonds_to_the_centre": [{"donor": "ring N (like atom 1) of CH₃N₅", "B3LYP-D4_lengths_Å": [2.082, 2.084], "ωB97M-V_bond_orders": [0.41, 0.41]}, {"donor": "OH", "B3LYP-D4_lengths_Å": [1.893, 1.893], "ωB97M-V_bond_orders": [0.59, 0.59]}, {"donor": "H₂O", "B3LYP-D4_lengths_Å": [2.156, 2.156], "ωB97M-V_bond_orders": [0.29, 0.29]}], "ωB97M-V_charges_e": {"Ga": 1.23, "CH₃N₅, on average": 0.24, "OH, on average": -0.55, "H₂O, on average": 0.19}, "the_ligands'_movable_protons_are_on": {"ring N (like atom 1)": 2}, "most_positive_proton": {"on": "O", "ωB97M-V_charge_e": 0.435, "B3LYP-D4_bond_length_Å": 0.971}, "ωB97M-V_levels_eV": {"highest filled": -9.536, "lowest empty": 0.557}, "ωB97M-V_dipole_D": 3.18, "ωB97M-V_SMD_solvation_energy_kJ_per_mol": -308.0, "B3LYP-D4_zero_point_energy_kJ_per_mol": 543.7, "symmetry_number": 2, "searched": {"relaxations by the learned potential": 308, "constitutions ranked by DFT": 32, "forms that DFT began to relax": 9}, "other_forms": [{"form": "[Ga(CH₃N₅)₂(OH)₂(H₂O)]⁺", "spin": "singlet", "shape": "trigonal bipyramidal", "donors": {"ring N (like atom 1) of CH₃N₅": 2, "OH": 2, "H₂O": 1}, "the_ligands'_movable_protons_are_on": {"ring N (like atom 1)": 2}, "free_energy_above_it_with_no_outer_waters_kJ_per_mol": {"ωB97M-V": -3.3, "PBE0-D3(BJ)": -6.7, "r²SCAN-D4": 1.1, "LC-ωPBE-D3(BJ)": -10.7}}, {"form": "[Ga(CH₃N₅)₂(OH)₂]⁺", "spin": "singlet", "shape": "tetrahedral", "donors": {"ring N (like atom 1) of CH₃N₅": 2, "OH": 2}, "the_ligands'_movable_protons_are_on": {"ring N (like atom 1)": 2}, "free_energy_above_it_with_no_outer_waters_kJ_per_mol": {"ωB97M-V": -3.9, "PBE0-D3(BJ)": -13.1, "r²SCAN-D4": 3.4, "LC-ωPBE-D3(BJ)": -18.8}}], "B3LYP-D4_harmonic_wavenumbers_cm⁻¹": "4 24 32 71 101 108 117 144 154 167 171 175 183 190 206 210 226 235 237 260 272 282 284 303 316 332 340 422 441 446 451 500 566 587 588 591 610 689 691 719 724 762 764 770 771 862 868 1046 1046 1066 1066 1085 1086 1136 1139 1195 1196 1348 1349 1463 1464 1487 1490 1530 1531 1562 1565 1702 1706 3248 3250 3582 3582 3641 3641 3742 3744 3797 3801 3821 3822", "B3LYP-D4_atoms_Å": "Ga 0.000 0.000 0.000; N 0.318 -0.342 -3.456; C 0.855 0.737 -2.902; N 0.835 1.051 -1.593; N 1.468 2.238 -1.449; N 1.875 2.668 -2.576; N 1.508 1.753 -3.505; H 0.444 -0.537 -4.444; H -0.059 -1.040 -2.793; N 2.302 0.672 2.537; C 2.596 -0.308 1.692; N 1.840 -0.720 0.657; N 2.482 -1.753 0.068; N 3.578 -1.999 0.667; N 3.680 -1.113 1.686; H 2.967 0.967 3.244; H 1.456 1.219 2.303; O 0.029 1.487 1.171; O -0.373 -1.531 -1.048; O -0.919 -0.994 1.678; O -1.941 0.643 -0.681; H 1.728 1.882 -4.493; H 4.485 -1.116 2.314; H 0.283 2.291 0.695; H 0.297 -2.215 -0.901; H -1.563 -1.674 1.419; H -1.389 -0.395 2.282; H -2.402 1.210 -0.040; H -2.554 -0.083 -0.885", "forms_compared_with_outer_waters": {"about": "Each is from its own search, and as DFT left it. Their free energies are by ωB97M-V and the learned potential's vibrations, and are unsure by about 10 kJ/mol. ", "forms": [{"form": "[Ga(CH₃N₅)₂(OH)₂(H₂O)₂]⁺", "spin": "singlet", "shape": "octahedral", "donors": {"ring N (like atom 1) of CH₃N₅": 2, "OH": 2, "H₂O": 2}, "the_ligands'_movable_protons_are_on": {"ring N (like atom 1)": 2}, "free_energy_kJ_per_mol": 0}, {"form": "[Ga(CH₃N₅)₂(OH)₂(H₂O)]⁺", "spin": "singlet", "shape": "trigonal bipyramidal", "donors": {"ring N (like atom 1) of CH₃N₅": 2, "OH": 2, "H₂O": 1}, "the_ligands'_movable_protons_are_on": {"ring N (like atom 1)": 2}, "free_energy_kJ_per_mol": 5}]}, "its_clusters_with_outer_waters": [{"hydrogen_bonds_given_to_the_outer_waters": 9, "hydrogen_bonds_taken_from_them": 4, "ωB97M-V_charge_on_them_e": 0.33, "B3LYP-D4_bonds_to_the_centre_Å": {"ring N (like atom 1) of CH₃N₅": [2.094, 2.097], "OH": [1.91, 1.926], "H₂O": [2.082, 2.132]}, "ωB97M-V_chemical_potential_less_that_with_no_outer_waters_kJ_per_mol": -14.2}], "the_first_cluster's_B3LYP-D4_atoms_Å": "Ga 0.000 0.000 0.000; N 0.468 0.173 -3.513; C 0.740 1.253 -2.789; N 0.595 1.382 -1.456; N 0.972 2.638 -1.130; N 1.333 3.280 -2.172; N 1.200 2.445 -3.226; H 0.668 0.150 -4.517; H 0.193 -0.658 -2.971; N 2.440 0.399 2.523; C 2.811 -0.174 1.372; N 2.014 -0.480 0.333; N 2.786 -1.072 -0.606; N 3.992 -1.157 -0.196; N 4.042 -0.608 1.038; H 3.179 0.755 3.146; H 1.534 0.882 2.470; O 0.040 1.369 1.354; O -0.225 -1.364 -1.317; O -0.621 -1.291 1.511; O -2.020 0.535 -0.420; H 1.435 2.734 -4.208; H 4.936 -0.556 1.582; H 0.422 2.172 0.965; H 0.234 -2.193 -1.081; H -1.036 -2.143 1.188; H -1.251 -0.928 2.197; H -2.454 0.993 0.336; H -2.566 -0.245 -0.668; O -2.295 -0.396 3.398; H -2.533 0.478 3.002; H -3.115 -0.912 3.394; O 6.342 -0.373 2.517; H 7.075 0.092 2.037; H 6.727 -1.187 2.876; O -1.668 -3.602 0.663; H -2.227 -3.230 -0.052; H -0.837 -3.873 0.205; O -2.764 -1.953 -1.322; H -1.775 -1.797 -1.461; H -3.147 -2.113 -2.197; O 4.728 1.218 4.127; H 5.375 0.650 3.649; H 4.720 0.879 5.035; O 1.801 2.935 -5.856; H 1.210 3.554 -6.311; H 1.544 2.040 -6.182; O 1.083 0.319 -6.406; H 0.346 0.182 -7.023; H 1.797 -0.244 -6.745; O -2.458 1.869 1.938; H -1.461 1.819 1.793; H -2.678 2.797 2.105; O 8.236 1.011 1.146; H 8.489 0.578 0.315; H 9.074 1.133 1.621; O 0.791 -3.933 -0.538; H 1.492 -3.966 0.164; H 1.006 -4.642 -1.162; O 2.596 -3.968 1.494; H 2.192 -3.362 2.167; H 3.450 -3.569 1.270; O 1.279 -2.358 3.271; H 0.591 -2.011 2.659; H 1.812 -1.568 3.464"}], "notes_on_the_results": {"doubts": ["[Ga(CH₃N₅)₂(OH)₂(H₂O)₂]⁺: In a cluster with outer waters: It has an imaginary wavenumber of 121i cm⁻¹, which was counted as real, so it may not be a minimum."]}, "run_times": ["a search by a learned potential (OrbMol-v2, with a cheap continuum), with single points by B3LYP-D4 in C-PCM water in PySCF (24 atoms): 440 s on 16 vCPUs (AMD EPYC).", "relaxation of the likeliest forms by B3LYP-D4 in C-PCM water, in PySCF, 2 runs (24 atoms): 344 to 604 s each on 8 vCPUs (AMD EPYC).", "a search by a learned potential (OrbMol-v2, with a cheap continuum), with single points and forces by B3LYP-D4 in C-PCM water in PySCF, 3 runs (24 to 29 atoms): 581 to 1,210 s each on 16 vCPUs (AMD EPYC, Intel Xeon).", "a search by a learned potential (OrbMol-v2, with a cheap continuum), with single points by B3LYP-D4 in C-PCM water in PySCF, 2 runs (3 to 8 atoms): 18 to 96 s each on 8 vCPUs (AMD EPYC).", "relaxation of the likeliest forms by B3LYP-D4 in C-PCM water, in PySCF, 2 runs (3 to 8 atoms): 17 to 67 s each on 4 vCPUs (AMD EPYC).", "vibrations by B3LYP-D4 in C-PCM water, in PySCF, 2 runs (3 to 8 atoms): 5 to 66 s each on 4 vCPUs (AMD EPYC).", "def2-TZVPD single points in PySCF, in four functionals in SMD water, and in ωB97M-V also in C-PCM and a vacuum, 7 runs (3 to 24 atoms): 11 to 1,406 s each on 4 vCPUs (AMD EPYC, Intel Xeon).", "vibrations by B3LYP-D4 in C-PCM water, in PySCF, 3 runs (23 to 26 atoms): 706 to 1,229 s each on 16 vCPUs (AMD EPYC, Intel Xeon).", "a search of outer waters by a learned potential (OrbMol-v2, with a cheap continuum), 6 runs (44 to 65 atoms): 732 to 1,701 s each on 32 vCPUs (AMD EPYC, Intel Xeon).", "relaxation with outer waters by B3LYP-D4 in C-PCM water, in PySCF, 4 runs (44 to 60 atoms): 413 to 1,164 s each on 16 vCPUs (AMD EPYC, Intel Xeon).", "vibrations with outer waters by B3LYP-D4 in C-PCM water, in PySCF, 10 runs (44 to 65 atoms): 1,327 to 3,796 s each on 32 vCPUs (AMD EPYC, Intel Xeon).", "def2-TZVPD single points in PySCF, in three functionals in SMD water, 2 runs (60 to 62 atoms): 1,482 to 1,484 s each on 32 vCPUs (AMD EPYC, Intel Xeon).", "def2-TZVPD single points in PySCF, in three functionals in SMD water, 3 runs (44 atoms): 691 to 751 s each on 16 vCPUs (Intel Xeon).", "relaxation of the likeliest forms by B3LYP-D4 in C-PCM water, in PySCF (29 atoms): 928 s on 16 vCPUs (AMD EPYC).", "def2-TZVPD single points in PySCF, in four functionals in SMD water, and in ωB97M-V also in C-PCM and a vacuum, 4 runs (23 to 29 atoms): 583 to 979 s each on 8 vCPUs (AMD EPYC).", "vibrations by B3LYP-D4 in C-PCM water, in PySCF (29 atoms): 974 s on 32 vCPUs (AMD EPYC).", "relaxation with outer waters by B3LYP-D4 in C-PCM water, in PySCF, 2 runs (62 to 65 atoms): 1,046 to 1,170 s each on 32 vCPUs (AMD EPYC).", "def2-TZVPD single points in PySCF, in three functionals in SMD water (65 atoms): 1,230 s on 60 vCPUs (AMD EPYC)."]}